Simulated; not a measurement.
{"material": "amorphous SiO₂/largely crystalline HfO₂ with an oxide layer of 75% Sm and 25% Ga", "family": "dipole layers between amorphous silica and largely crystalline hafnia", "design": {"dopant": "Sm", "codopant": "Ga", "share": 25}, "added_cations_1e14_per_cm2": {"Ga": 1.81, "Sm": 5.44}, "method": "Learned potentials made this structure. NEP89 quenched the two films, and PET-MAD relaxed them, and then, with every mass set to 25 u, melted the middle of the stack at 5000 K, held it at 3200 K for 4.5 ps, cooled it to 1400 K in 9 ps and then to 100 K, and relaxed it. r²SCAN in our DFT code at 500 eV (PAW, Γ point, dipole correction) then relaxed it for up to 12 steps, towards 0.12 eV/Å. Atoms tagged 0 stayed where the potentials put them, and those tagged 2 moved as one body. The undoped stacks' and crystalline oxides' values were calculated beforehand in our DFT code, with the same PAW files. A threshold shift is the vacuum step of a blank, which is the same stack with a layer of HfO₂, less this stack's. The learned potential is poor for open 4f shells, so it melted Y in place of Sm, and only the DFT relaxation tells the two apart. There Sm is trivalent, with its 4f electrons held in the core, so their levels are left out of the gap.", "check_against_measurements": "This method missed its check: for six elements, differences between mean shifts were 0.32 V off, where 0.25 was allowed and predicting no change gives 0.44. That supports a large change's direction, and not its size. The other quantities are unchecked. No measured shift was compared for Ga. No measured shift was compared for Sm.", "limits": "There is no silicon channel, gate metal or fixed charge, and the layer was put at the interface by hand. The potentials have no explicit long-range electrostatics. PET-MAD's energies favour large dipoles more than r²SCAN's do, so it probably exaggerates differences between layers. The slab's free faces can set its gap. The melt's height is fixed by an assumed volume for each oxide, which the added thickness mostly repeats.", "note": "This is one small glass. Its step scatters from glass to glass by 0.6 to 1.2 V, depending on the layer, so only the mean of many is a prediction. A state's shares are as our DFT code divides it among the atoms, and another division would give other shares.", "caution": "Some of these results are doubtful; see the notes after them.", "zero_of_the_shifts": "The blank only adds HfO₂ to HfO₂, which should shift nothing, yet its vacuum step lies 0.26 ± 0.05 V from that of the stack with no layer, for an unknown cause. So the zero of these shifts is unsure by about that much, and those from the blank were mostly more negative than the measured ones.", "threshold_shift_of_all_cells_V": {"mean": -0.354, "standard_error": 0.072, "cells": 126, "mean_from_the_stack_with_no_layer": -0.102}, "r2SCAN": {"vacuum_step_hafnia_less_silica_eV": -0.136, "slab_gap_eV": 3.467, "highest_filled_state_shares": {"O": 0.95, "Si": 0.0, "Hf": 0.05, "Ga": 0.0, "Sm": 0.0}, "lowest_empty_state_shares": {"O": 0.54, "Si": 0.02, "Hf": 0.04, "Ga": 0.27, "Sm": 0.12}, "threshold_shift_V": -0.748, "largest_force_left_eV_per_angstrom": 0.091, "dopants": {"Ga": {"effective_coordination_number": 3.48, "oxygen_bond_angstrom": 1.804, "share_of_its_oxygens_on_Si": 0.33, "share_of_its_oxygens_on_Hf": 0.33}, "Sm": {"effective_coordination_number": 5.16, "oxygen_bond_angstrom": 2.323, "share_of_its_oxygens_on_Si": 0.46, "share_of_its_oxygens_on_Hf": 0.5}}, "Si_O_Si_bridges": 43, "oxygens_on_one_Si": 10, "O_O_bonds": 0}, "structure_from_the_learned_potentials": {"cell_angstrom": [10.5, 10.5, 29.0], "elements": "O Si O O O O Si O O O Si O O Si O O Si Si Si O O Si O O O Si Si O Si O O O Si O O Si Si O O Si O Si O Si O O O O Si Si O O Si O O Si O O Si O O O O O O O Si O O O Si O O O Hf O O O O O Hf O O Hf O O Hf O O O Hf O O O Hf O O O Hf O Hf O O O O O O O O O O O Hf O O Hf Hf Hf O O Hf O O Hf Hf Hf Hf Hf Hf Hf O O O Hf Hf Hf O O O O O O Hf O Ga O O O O Sm O Sm Ga O O Sm Sm O Sm O O O Sm O", "tags": "01001000101100110111010010110011010010011000100000010010000101110110111111221222111211221221211221211122211212222211212222212122211111112111121211111111111111111111", "positions_angstrom": [[7.891, 5.193, 6.331], [9.316, 2.025, 10.623], [6.822, 0.282, 8.06], [1.609, 0.13, 8.011], [2.151, 1.158, 10.182], [0.536, 1.276, 5.89], [8.693, 3.921, 6.995], [8.406, 7.182, 8.032], [3.973, 8.868, 12.425], [0.491, 7.145, 7.924], [8.603, 4.746, 10.063], [7.882, 1.762, 9.874], [2.058, 3.404, 5.381], [9.74, 7.282, 8.971], [9.4, 6.141, 10.059], [7.041, 9.033, 10.053], [4.563, 2.6, 8.269], [2.816, 8.117, 11.658], [1.802, 5.531, 11.501], [7.094, 4.948, 10.535], [5.439, 8.671, 7.764], [10.431, 7.955, 11.52], [3.94, 5.146, 5.242], [1.858, 6.798, 5.651], [2.282, 5.494, 9.936], [4.308, 0.776, 5.941], [5.877, 5.829, 11.166], [1.312, 8.751, 11.961], [6.03, 9.64, 8.914], [7.02, 7.79, 5.858], [6.576, 5.293, 14.988], [3.902, 1.155, 12.024], [7.302, 1.797, 8.327], [10.246, 8.443, 9.958], [4.41, 7.724, 5.496], [0.564, 7.515, 6.328], [7.358, 8.613, 11.638], [9.622, 7.086, 5.7], [4.414, 2.258, 5.192], [3.832, 1.044, 10.423], [9.937, 1.302, 11.897], [1.221, 1.483, 8.813], [6.127, 2.892, 8.367], [3.434, 6.524, 5.978], [5.131, 5.11, 12.376], [3.928, 3.719, 7.315], [5.436, 10.142, 5.583], [4.317, 1.161, 7.532], [8.194, 6.815, 6.452], [3.628, 3.622, 5.726], [8.135, 2.38, 7.043], [8.267, 8.895, 15.873], [0.884, 2.815, 6.31], [3.536, 6.479, 7.588], [10.246, 1.677, 9.326], [1.424, 10.497, 6.389], [8.848, 4.271, 8.556], [2.868, 0.084, 5.653], [5.616, 8.594, 6.147], [9.338, 3.64, 10.996], [0.703, 9.109, 6.07], [2.853, 6.564, 12.304], [1.671, 4.139, 12.28], [4.779, 10.38, 9.784], [10.112, 3.799, 6.222], [4.118, 2.519, 9.797], [3.445, 6.5, 9.254], [1.507, 2.741, 7.826], [4.894, 6.106, 9.868], [6.533, 7.213, 11.777], [6.254, 3.761, 15.549], [3.034, 7.917, 10.032], [2.52, 0.514, 14.118], [4.639, 5.968, 17.995], [10.002, 0.636, 22.278], [8.254, 10.02, 21.992], [5.424, 8.534, 17.532], [6.502, 9.698, 23.803], [8.253, 7.296, 21.8], [8.25, 2.046, 21.792], [6.186, 4.779, 18.608], [1.847, 5.982, 17.812], [3.436, 7.687, 15.43], [4.751, 8.55, 23.381], [8.515, 8.954, 18.684], [7.992, 0.885, 17.879], [1.251, 8.552, 23.384], [1.25, 4.774, 21.994], [1.93, 2.877, 17.604], [4.751, 10.021, 21.989], [8.251, 3.297, 23.378], [6.959, 3.689, 17.051], [8.252, 4.771, 21.992], [2.384, 5.26, 15.365], [8.143, 7.253, 19.665], [3.003, 2.005, 23.748], [3.006, 7.256, 23.756], [9.995, 0.975, 20.205], [6.502, 5.885, 22.283], [2.928, 1.23, 20.006], [9.753, 9.649, 17.15], [5.072, 0.689, 18.073], [4.749, 4.773, 21.993], [6.498, 7.257, 23.751], [6.5, 2.005, 23.746], [4.416, 3.561, 18.567], [0.724, 0.448, 17.948], [4.748, 7.298, 21.796], [5.245, 10.127, 14.852], [4.749, 2.047, 21.792], [9.998, 2.004, 23.751], [1.251, 10.022, 21.991], [3.001, 0.636, 22.277], [1.248, 7.3, 21.802], [7.043, 2.41, 15.009], [8.285, 1.938, 19.667], [8.253, 8.55, 23.382], [1.442, 7.413, 16.228], [3.0, 9.698, 23.804], [1.248, 2.049, 21.794], [4.75, 3.297, 23.378], [10.003, 9.696, 23.807], [9.999, 7.254, 23.76], [8.765, 2.638, 16.577], [10.001, 5.887, 22.286], [1.138, 1.8, 19.264], [1.25, 3.3, 23.38], [6.503, 0.634, 22.276], [3.0, 5.888, 22.285], [6.58, 9.918, 18.518], [3.031, 6.037, 20.212], [9.526, 0.937, 15.764], [6.577, 0.698, 20.166], [3.112, 4.5, 17.244], [4.539, 7.398, 19.535], [4.829, 1.9, 19.577], [6.5, 4.446, 23.806], [9.971, 6.408, 20.12], [6.299, 8.471, 19.886], [9.571, 2.932, 18.432], [6.462, 5.994, 20.182], [10.001, 4.445, 23.808], [1.389, 7.078, 19.528], [2.999, 4.446, 23.808], [4.61, 8.896, 16.022], [7.77, 6.135, 17.991], [4.616, 3.88, 15.661], [0.42, 6.387, 11.89], [6.673, 3.194, 19.741], [7.533, 0.075, 14.583], [0.882, 9.33, 15.858], [4.309, 5.748, 14.218], [4.062, 10.386, 13.407], [9.297, 4.303, 15.65], [2.889, 8.412, 19.262], [1.515, 1.792, 12.556], [0.541, 4.684, 14.309], [8.95, 8.253, 12.104], [1.433, 1.092, 15.877], [6.996, 9.771, 12.683], [0.888, 2.607, 14.451], [10.444, 6.682, 15.201], [8.364, 6.394, 15.927], [0.32, 7.97, 17.894]]}, "structure_after_r2SCAN": {"cell_angstrom": [10.5, 10.5, 29.0], "elements": "O Si O O O O Si O O O Si O O Si O O Si Si Si O O Si O O O Si Si O Si O O O Si O O Si Si O O Si O Si O Si O O O O Si Si O O Si O O Si O O Si O O O O O O O Si O O O Si O O O Hf O O O O O Hf O O Hf O O Hf O O O Hf O O O Hf O O O Hf O Hf O O O O O O O O O O O Hf O O Hf Hf Hf O O Hf O O Hf Hf Hf Hf Hf Hf Hf O O O Hf Hf Hf O O O O O O Hf O Ga O O O O Sm O Sm Ga O O Sm Sm O Sm O O O Sm O", "tags": "01001000101100110111010010110011010010011000100000010010000101110110111111221222111211221221211221211122211212222211212222212122211111112111121211111111111111111111", "positions_angstrom": [[7.891, 5.193, 6.331], [9.258, 2.029, 10.656], [6.822, 0.282, 8.06], [1.609, 0.13, 8.011], [2.187, 1.139, 10.141], [0.536, 1.276, 5.89], [8.693, 3.921, 6.995], [8.406, 7.182, 8.032], [3.906, 8.959, 12.325], [0.491, 7.145, 7.924], [8.571, 4.758, 10.054], [7.869, 1.756, 9.859], [2.058, 3.404, 5.381], [9.74, 7.282, 8.971], [9.412, 6.128, 10.044], [7.041, 8.947, 9.979], [4.563, 2.6, 8.269], [2.753, 8.22, 11.55], [1.76, 5.606, 11.401], [7.059, 4.987, 10.487], [5.439, 8.671, 7.764], [10.373, 8.027, 11.506], [3.94, 5.146, 5.242], [1.858, 6.798, 5.651], [2.234, 5.578, 9.842], [4.308, 0.776, 5.941], [5.818, 5.834, 11.132], [1.254, 8.846, 11.892], [6.03, 9.64, 8.914], [7.02, 7.79, 5.858], [6.339, 5.465, 14.859], [3.936, 1.239, 11.997], [7.302, 1.797, 8.327], [10.186, 8.478, 9.933], [4.41, 7.724, 5.496], [0.564, 7.515, 6.328], [7.289, 8.6, 11.584], [9.622, 7.086, 5.7], [4.414, 2.258, 5.192], [3.854, 1.075, 10.411], [9.745, 1.273, 11.958], [1.221, 1.483, 8.813], [6.127, 2.892, 8.367], [3.434, 6.524, 5.978], [5.011, 5.082, 12.266], [3.928, 3.719, 7.315], [5.436, 10.142, 5.583], [4.317, 1.161, 7.532], [8.194, 6.815, 6.452], [3.628, 3.622, 5.726], [8.135, 2.38, 7.043], [8.044, 9.107, 15.701], [0.884, 2.815, 6.31], [3.536, 6.479, 7.588], [10.285, 1.722, 9.418], [1.424, 10.497, 6.389], [8.848, 4.271, 8.556], [2.868, 0.084, 5.653], [5.616, 8.594, 6.147], [9.27, 3.649, 11.018], [0.703, 9.109, 6.07], [2.799, 6.666, 12.158], [1.636, 4.206, 12.129], [4.814, 10.409, 9.787], [10.112, 3.799, 6.222], [4.111, 2.554, 9.787], [3.425, 6.569, 9.222], [1.507, 2.741, 7.826], [4.876, 6.197, 9.828], [6.485, 7.196, 11.794], [5.995, 3.929, 15.394], [2.985, 8.01, 9.931], [2.451, 0.571, 14.093], [4.179, 6.151, 17.774], [9.493, 0.856, 22.068], [7.746, 10.24, 21.781], [5.081, 8.661, 17.383], [5.994, 9.918, 23.593], [7.744, 7.517, 21.589], [7.741, 2.267, 21.582], [5.753, 4.969, 18.399], [1.383, 6.153, 17.614], [3.085, 7.985, 15.261], [4.243, 8.771, 23.17], [8.072, 9.159, 18.51], [7.572, 1.105, 17.689], [0.742, 8.772, 23.174], [0.742, 4.994, 21.784], [1.498, 3.12, 17.539], [4.242, 10.241, 21.779], [7.742, 3.518, 23.168], [6.659, 3.859, 16.911], [7.744, 4.992, 21.782], [2.137, 5.459, 15.206], [7.653, 7.466, 19.483], [2.494, 2.225, 23.537], [2.498, 7.477, 23.546], [9.476, 1.17, 20.026], [5.993, 6.106, 22.073], [2.466, 1.444, 19.844], [9.416, 9.873, 17.056], [4.571, 0.83, 17.865], [4.241, 4.993, 21.782], [5.99, 7.478, 23.541], [5.992, 2.226, 23.536], [4.013, 3.73, 18.333], [0.34, 0.636, 17.922], [4.239, 7.518, 21.586], [5.149, 10.238, 14.75], [4.241, 2.267, 21.582], [9.489, 2.224, 23.54], [0.742, 10.242, 21.781], [2.492, 0.856, 22.067], [0.74, 7.52, 21.591], [6.832, 2.63, 14.832], [7.803, 2.168, 19.476], [7.744, 8.77, 23.172], [1.131, 7.644, 16.069], [2.492, 9.918, 23.594], [0.739, 2.269, 21.584], [4.241, 3.518, 23.168], [9.494, 9.917, 23.597], [9.49, 7.475, 23.55], [8.488, 2.863, 16.448], [9.492, 6.108, 22.076], [0.644, 2.06, 19.184], [0.741, 3.52, 23.17], [5.995, 0.855, 22.066], [2.492, 6.108, 22.074], [6.159, 10.125, 18.34], [2.55, 6.24, 19.992], [9.3, 1.177, 15.687], [6.093, 0.92, 19.949], [2.694, 4.719, 17.087], [4.091, 7.594, 19.323], [4.346, 2.083, 19.367], [5.992, 4.666, 23.595], [9.48, 6.612, 19.917], [5.838, 8.708, 19.728], [9.188, 3.158, 18.339], [5.93, 6.217, 19.961], [9.492, 4.665, 23.598], [0.911, 7.257, 19.32], [2.491, 4.666, 23.597], [4.287, 9.135, 15.901], [7.327, 6.323, 17.843], [4.362, 4.026, 15.487], [0.384, 6.465, 11.862], [6.2, 3.418, 19.565], [7.438, 0.317, 14.367], [0.585, 9.558, 15.79], [4.134, 5.966, 14.11], [3.981, 10.466, 13.338], [9.069, 4.495, 15.524], [2.424, 8.567, 18.931], [1.454, 1.84, 12.507], [0.274, 4.869, 14.073], [8.88, 8.28, 12.071], [1.292, 1.267, 15.891], [6.853, 9.812, 12.506], [0.746, 2.745, 14.351], [10.222, 6.934, 14.941], [8.111, 6.676, 15.795], [-0.165, 8.103, 17.675]]}, "notes_on_the_results": {"known_limit": "Where our DFT code holds a lanthanide's 4f shell in the core, it uses pslibrary's PAW files with an added f projector. That projector was set by agreement with VASP, so a repeat in VASP isn't wholly independent. "}, "run_times": ["melt and quench of 2 cells with the learned potential PET-MAD, 64 runs (164 atoms): 3,313 to 5,301 s each on 4 vCPUs (AMD EPYC, Intel Xeon).", "r²SCAN relaxation in our DFT code, 128 runs (164 atoms): 157 to 1,051 s each on 16 vCPUs (AMD EPYC, Intel Xeon).", "HSE06 single point in our DFT code, 4 runs (164 atoms): 526 to 1,251 s each on 16 vCPUs (AMD EPYC, Intel Xeon)."]}